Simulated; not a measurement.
{"reaction": "WCl5(thf) → WCl5 + THF", "what": "Loss of thf from pentachloro(tetrahydrofuran)tungsten as a neutral molecule, in the gas", "ligands": {"thf": "tetrahydrofuran"}, "about": "Each species is calculated as one uncharged molecule in vacuum, in its lowest form found, whatever its form in a real solid, liquid or vapour. Molecules are chosen to fill series, and some have never been made.", "series": ["Loss of thf from MCl5(thf) as a neutral molecule, in the gas", "Loss of L from WCl5L as a neutral molecule, in the gas"], "method": {"program": "The DFT code, in Gaussian basis sets, with all electrons and scalar relativity (X2C).", "structures": "Shapes, conformers and spins were searched with the learned potential OrbMol-v2. The lowest few of each spin were then relaxed in PBE0-D3(BJ), which also gave the harmonic vibrations. That used x2c-TZVPPall on C and H, and the energies' basis on other atoms.", "energies": "Single points on those structures, each with a search for lower electronic states, in x2c-TZVPPall (quadruple zeta from K on) with added diffuse functions, and with no counterpoise correction. Open shells are unrestricted, and so is a singlet where that lowers it. Each species has the spin that is lowest in ωB97M-V, which is the main method. ωB97M(2) is a double hybrid. Its second-order term can fail badly for a partly filled d shell, above all in the first row.", "CCSD(T)": "On restricted Hartree–Fock orbitals, in x2c-TZVPPall, plus MP2's change on going to x2c-QZVPPall with added diffuse functions. Hf to Hg instead have cc-pwCVTZ-PP and cc-pwCVQZ-PP, with core potentials. The valence is correlated, with any shells just under it, and the rest is frozen. It isn't extrapolated to a complete basis.", "thermal_terms": "An ideal gas at 1 bar, of rigid rotors with PBE0-D3(BJ)'s unscaled harmonic vibrations. The entropy of modes under about 100 cm⁻¹ is damped by Grimme's formula. Only one conformer counts, so entropies and free energies of floppy molecules are rough. All the methods share these terms, and the spin–orbit shift.", "charges_and_bond_orders": "Intrinsic charges and spin populations come from the DFT code's own form of intrinsic atomic orbitals, and bond orders are Wiberg–Mayer indices in similar orbitals.", "spin_orbit_coupling": "Its shift is that of self-consistent two-component PBE0, in a triple-zeta basis with spin–orbit core potentials on heavy atoms. A light degenerate radical has its first-order lowering instead, and a free F, Cl or Br atom has its hydride's shift plus that lowering (an atom's from the DFT code's built-in PBE atom)."}, "check_against_measurements": "On 25 measured binding enthalpies of neutral ligands (mostly CO on transition metals, and amines and ethers on group 13), ωB97M-V is off by a mean of 13 kJ/mol (12%), and misses the marks that were set beforehand. Its changes between like molecules are 52% off, and 23 of the 27 clear ones have the right sign. The other methods' mean errors are PBE0-D3(BJ) 14% (a miss), r²SCAN-D4 17% (a miss), ωB97M(2) 27% (a miss), CCSD(T) 9.9% on 18. CCSD(T)'s leaves out 2 cases with a free Cu atom or opposed spins, withheld by a rule made after this check showed that such values can be far off.", "check_of_the_search": "Of 139 random reactions that were searched again, with 2.5 times the effort and other random starts, 0 of 263 species and 2 of 32 saddles came out over 4 kJ/mol lower. The largest fall in a barrier was 41 kJ/mol (13%). The reaction enthalpies moved by a mean of 0.1 kJ/mol (0.04%). That leaves out 1 whose repeat hadn't ended.", "doubts": ["WCl5 has a degenerate ground state, whose spin–orbit lowering (about 13 kJ/mol to first order) is treated only roughly, and may be missed in part or wholly. Every method shares that error."], "products_less_reactants": {"enthalpy_at_298_K_kJ_per_mol": {"ωB97M-V": 99.6, "PBE0-D3(BJ)": 92.9, "r²SCAN-D4": 96.3, "ωB97M(2)": 104.4, "CCSD(T)": 100.9}, "agreement": "The 5 values agree on its sign. They span 11 kJ/mol, or 11% of ωB97M-V's.", "its_parts_kJ_per_mol": {"ωB97M-V electronic energy": 109.5, "spin–orbit shift": -2.4, "PBE0-D3(BJ) zero-point energy": -7.5, "heating to 298 K": 0.0}, "PBE0-D3(BJ)_entropy_at_298_K_J_per_mol_K": 178, "ωB97M-V_Gibbs_energy_at_1_bar_kJ_per_mol": {"298 K": 47, "500 K": 11, "700 K": -24}, "D3(BJ)_dispersion's_part_of_PBE0's_value_kJ_per_mol": 27.1}, "the_broken_bond_in_PBE0-D3(BJ)": {"ligand": "thf", "distances_Å": {"W–O": 2.141}, "bond_order": 0.38, "relaxed_force_constant_N_per_m": 133, "ligand's_intrinsic_charge_e": 0.24, "ligand's_Bader_charge_e": 0.13, "electronic_energy_to_part_the_unrelaxed_fragments_kJ_per_mol": 174, "their_relaxation_afterwards_kJ_per_mol": {"the rest": -64, "the ligand": -6}}, "ceilings_on_the_rate": {"method": "A rough ceiling, as no path was searched: the equilibrium constant, times the rate at which the two products would rejoin if every collision of hard spheres 5 Å across did so, and at most kT/h. A barrier to rejoining, a change of spin or the need to line up makes the real rate lower, perhaps by powers of ten. It's the forward rate alone, in the high-pressure limit, so a small molecule at a reactor's pressure can be far slower, and a surface far faster. The rates aren't checked against measurements, and an error of 10 kJ/mol changes one 8-fold at 300 °C. The methods share their entropies, whose error can be tenfold too, and isn't in the spread.", "200 °C": {"log10_of_the_rate_per_s": {"ωB97M-V": 8.0, "PBE0-D3(BJ)": 8.7, "r²SCAN-D4": 8.4, "ωB97M(2)": 7.5, "CCSD(T)": 7.9}, "spread_across_methods_in_powers_of_ten": 1.3, "in_ωB97M-V": {"set_by": "the products' parting", "ΔH_kJ_per_mol": 97, "log10_of_the_prefactor_of_exp(−ΔH/RT)_per_s": 18.7}}, "300 °C": {"log10_of_the_rate_per_s": {"ωB97M-V": 9.9, "PBE0-D3(BJ)": 10.5, "r²SCAN-D4": 10.2, "ωB97M(2)": 9.4, "CCSD(T)": 9.7}, "spread_across_methods_in_powers_of_ten": 1.0, "in_ωB97M-V": {"set_by": "the products' parting", "ΔH_kJ_per_mol": 95, "log10_of_the_prefactor_of_exp(−ΔH/RT)_per_s": 18.6}}, "400 °C": {"log10_of_the_rate_per_s": {"ωB97M-V": 11.1, "PBE0-D3(BJ)": 11.7, "r²SCAN-D4": 11.4, "ωB97M(2)": 10.8, "CCSD(T)": 11.0}, "spread_across_methods_in_powers_of_ten": 0.9, "in_ωB97M-V": {"set_by": "the products' parting", "ΔH_kJ_per_mol": 94, "log10_of_the_prefactor_of_exp(−ΔH/RT)_per_s": 18.4}}}, "species": [{"species": "WCl5(thf)", "name": "pentachloro(tetrahydrofuran)tungsten", "formula": "C4H8Cl5OW", "spin": "doublet", "⟨S²⟩_in_ωB97M-V": 0.754, "starts_relaxed": {"by the learned potential": 40, "by DFT, until clearly higher": 1}, "in_PBE0-D3(BJ)": {"bonds_to_the_centre": [{"ligand": "Cl", "count": 4, "distances_Å": {"W–Cl": 2.311}, "bond_order": 0.85, "relaxed_force_constant_N_per_m": 183, "ligand's_intrinsic_charge_e": -0.33}, {"ligand": "Cl", "count": 1, "distances_Å": {"W–Cl": 2.258}, "bond_order": 1.02, "relaxed_force_constant_N_per_m": 262, "ligand's_intrinsic_charge_e": -0.25}, {"ligand": "thf", "count": 1, "distances_Å": {"W–O": 2.141}, "bond_order": 0.38, "relaxed_force_constant_N_per_m": 133, "ligand's_intrinsic_charge_e": 0.24}], "angles_degrees": {"Cl–W–Cl": [89, 91, 93, 94, 171, 174], "Cl–W–O": [86, 87, 180]}, "centre's_charge_e": {"intrinsic": 1.31, "Bader": 2.43}, "centre's_intrinsic_spin_population": 0.85, "dipole_moment_D": 7.12, "highest_filled_level_eV": -6.44, "orbital_gap_eV": 2.38, "zero_point_energy_kJ_per_mol": 331.8, "entropy_at_298_K_J_per_mol_K": 526, "strongest_harmonic_infrared_bands_[cm⁻¹,km/mol]": [[356, 300], [369, 41], [399, 53], [891, 181], [1050, 47]], "atoms_Å": "W 0.000 0.000 0.000; Cl -0.443 1.629 -1.577; Cl 0.201 -1.598 1.657; Cl 0.533 1.616 1.554; Cl -0.863 -1.573 -1.446; Cl 2.129 -0.275 -0.698; C -3.955 1.257 1.527; C -4.259 -0.193 1.176; C -2.883 -0.811 1.137; O -2.019 0.261 0.662; C -2.721 1.536 0.703; H -4.765 1.941 1.277; H -3.734 1.358 2.591; H -4.899 -0.688 1.906; H -4.736 -0.260 0.197; H -2.770 -1.644 0.448; H -2.518 -1.102 2.122; H -2.950 1.807 -0.328; H -2.038 2.267 1.127"}}, {"species": "WCl5", "name": "tungsten pentachloride", "formula": "Cl5W", "spin": "doublet", "⟨S²⟩_in_ωB97M-V": 0.755, "starts_relaxed": {"by the learned potential": 16, "by DFT, until clearly higher": 6}, "in_PBE0-D3(BJ)": {"bonds_to_the_centre": [{"ligand": "Cl", "count": 2, "distances_Å": {"W–Cl": 2.3}, "bond_order": 0.88, "relaxed_force_constant_N_per_m": 226, "ligand's_intrinsic_charge_e": -0.32}, {"ligand": "Cl", "count": 2, "distances_Å": {"W–Cl": 2.233}, "bond_order": 1.04, "relaxed_force_constant_N_per_m": 250, "ligand's_intrinsic_charge_e": -0.21}, {"ligand": "Cl", "count": 1, "distances_Å": {"W–Cl": 2.219}, "bond_order": 1.07, "relaxed_force_constant_N_per_m": 264, "ligand's_intrinsic_charge_e": -0.18}], "angles_degrees": {"Cl–W–Cl": [89, 91, 116, 122, 177]}, "centre's_charge_e": {"intrinsic": 1.24, "Bader": 2.3}, "centre's_intrinsic_spin_population": 0.86, "dipole_moment_D": 0.67, "highest_filled_level_eV": -6.97, "orbital_gap_eV": 2.32, "zero_point_energy_kJ_per_mol": 17.0, "entropy_at_298_K_J_per_mol_K": 407, "strongest_harmonic_infrared_bands_[cm⁻¹,km/mol]": [[120, 22], [369, 156], [397, 149], [417, 9], [426, 81]], "atoms_Å": "W 0.000 0.000 0.000; Cl 0.737 0.326 -2.154; Cl -2.106 0.159 -0.725; Cl -0.787 -0.233 2.148; Cl 1.057 -1.947 0.122; Cl 0.979 1.917 0.596"}}, {"species": "THF", "name": "tetrahydrofuran", "formula": "C4H8O", "smiles": "C1CCOC1", "spin": "singlet"}], "run_times": ["search over shapes, conformers and spins, with the learned potential OrbMol-v2, 3 runs (6 to 19 atoms): 15 to 191 s each on 4 vCPUs (AMD EPYC).", "PBE0-D3(BJ) relaxations and vibrations, in the DFT code (19 atoms): 636 s on 16 vCPUs (AMD EPYC).", "single points in four functionals, with PBE0's charges and bond orders, in the DFT code (19 atoms): 304 s on 16 vCPUs (AMD EPYC).", "PBE0-D3(BJ) relaxations and vibrations, in the DFT code, 2 runs (6 to 13 atoms): 22 to 1,772 s each on 4 vCPUs (AMD EPYC).", "single points in four functionals, with PBE0's charges and bond orders, in the DFT code, 2 runs (6 to 13 atoms): 46 to 186 s each on 4 vCPUs (AMD EPYC).", "PBE0 single points without and with spin–orbit coupling, in the DFT code (19 atoms): 290 s on 8 vCPUs (AMD EPYC).", "CCSD(T) in a triple-zeta basis, and MP2 in a quadruple-zeta one, in the DFT code (19 atoms): 280 s on one H200.", "PBE0 single points without and with spin–orbit coupling, in the DFT code, 2 runs (6 to 13 atoms): 5 to 89 s each on 4 vCPUs (AMD EPYC).", "CCSD(T) in a triple-zeta basis, and MP2 in a quadruple-zeta one, in the DFT code, 2 runs (6 to 13 atoms): 18 to 639 s each on 16 vCPUs (AMD EPYC).", "PBE0-D3(BJ) single points of the two unrelaxed fragments, in the DFT code (6 atoms): 35 s on 8 vCPUs (AMD EPYC)."]}